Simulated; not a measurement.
{"formula": "C16H18ClNO2", "space_group": "P2_1", "property": "effective masses", "method": {"name": "r²SCAN+rVV10 without spin–orbit coupling or phonons, as the bare bands' conductivity masses, averaged over each edge's carriers at 300 K", "program": "The DFT code and BoltzTraP2 26.3.1"}, "notes": ["A carrier's mass is the harmonic mean over directions.", "The distance to the next band is the least at one k-point, among the states within 0.1 eV of the edge.", "A density-of-states mass gives the effective density of states at 300 K, and can lie under the conductivity mass where a band isn't parabolic.", "Values are capped at 50 mₑ. A heavier mass is only rough, and the interpolation's noise can make it far too light.", "Coordinates of k are in the reciprocal axes of the conventional cell.", "The remaining notes are on the crystal's structure and ground state.", "In a crystal of molecules, the gap in r²SCAN+rVV10 was typically 35 to 45% narrower than by G₀W₀ in our tests."], "structure": {"cell": {"a": 8.845, "b": 5.913, "c": 13.637, "beta": 100.17}, "sites": [["C", "2a", 0.0043, 0, 0.2832], ["C", "2a", 0.0374, 0.6455, 0.7968], ["C", "2a", 0.0782, 0.3017, 0.7105], ["C", "2a", 0.094, 0.6767, 0.0406], ["C", "2a", 0.1602, 0.5926, 0.8726], ["C", "2a", 0.2033, 0.2502, 0.7842], ["C", "2a", 0.1882, 0.7452, 0.9623], ["C", "2a", 0.2277, 0.9344, 0.5452], ["C", "2a", 0.243, 0.3945, 0.8655], ["C", "2a", 0.2948, 0.1371, 0.5237], ["C", "2a", 0.3095, 0.784, 0.613], ["C", "2a", 0.4442, 0.1878, 0.5694], ["C", "2a", 0.4192, 0.2559, 0.1595], ["C", "2a", 0.4598, 0.8298, 0.6598], ["C", "2a", 0.4529, 0.1691, 0.2669], ["C", "2a", 0.4759, 0.5337, 0.3641], ["H", "2a", -0.0274, 0.6738, 0.0072], ["H", "2a", 0.0275, 0.2998, 0.1984], ["H", "2a", 0.0456, 0.1873, 0.6483], ["H", "2a", 0.102, 0.0405, 0.3403], ["H", "2a", 0.1113, 0.8934, 0.5097], ["H", "2a", 0.1107, 0.7972, 0.1023], ["H", "2a", 0.1286, 0.5081, 0.0688], ["H", "2a", 0.1586, 0.9177, 0.9374], ["H", "2a", 0.2322, 0.2579, 0.4719], ["H", "2a", 0.2702, 0.0981, 0.7794], ["H", "2a", 0.2568, 0.627, 0.6308], ["H", "2a", 0.3357, 0.3466, 0.9251], ["H", "2a", 0.3431, 0.1213, 0.2873], ["H", "2a", 0.3583, 0.8905, 0.0614], ["H", "2a", 0.3944, 0.6111, 0.0493], ["H", "2a", 0.4201, 0.8033, 0.9588], ["H", "2a", 0.4817, 0.5122, 0.7347], ["H", "2a", 0.4987, 0.344, 0.5533], ["O", "2a", 0.3208, 0.151, 0.099], ["O", "2a", 0.5039, 0.9222, 0.8636], ["N", "2a", 0.3527, 0.757, 0.0107], ["Cl", "2a", 0.2873, 0.5987, 0.3102]], "relaxed_in": "r²SCAN+rVV10", "starting_structure": "a measured one from the Crystallography Open Database"}, "values": {"electron_mass_mₑ": 5.3, "electron_masses_by_direction_mₑ": {"along b": 4.0, "along a": 4.0, "normal to the ab plane": 16}, "electron_density_of_states_mass_mₑ": 5.5, "effective_density_of_conduction_states_at_300_K_per_cm3": 3.3e+20, "conduction_bottom_at": "near k = (0.1, 0, −0.43)", "distance_to_the_next_conduction_band_eV": 0.0, "hole_mass_mₑ": "over 50", "hole_masses_by_direction_mₑ": {"along b": 26, "at 2° from [101]": "over 50", "at 23° from [10−1]": "over 50"}, "hole_density_of_states_mass_mₑ": 18, "effective_density_of_valence_states_at_300_K_per_cm3": 2e+21, "valence_top_at": "near k = (0.1, 0, −0.43)", "distance_to_the_next_valence_band_eV": 0.0}, "ground_state": {"method": "r²SCAN+rVV10", "program": "dft", "energy_above_hull_meV_per_atom": 165, "magnetic_order": "none"}, "notes_on_the_results": {"notes": ["Holes, whose edge lies at a point near k = (0.1, 0, −0.43): 26.3 mₑ along b, 250 at 2° from [101] and 600 at 23° from [10−1], with a harmonic mean of 69. Their density-of-states mass, with all bands and valleys, is 18.4 mₑ. At the edge's own wavevector, the next band lies 0.02 eV lower. Among the states within 0.1 eV of the edge, that vertical distance falls to zero.", "The remaining notes are on the crystal's structure and ground state.", "Its volume ends 8% smaller than in the measured structure from which it began. The calculation leaves out thermal and zero-point expansion."], "on_the_method": {"known_error": "We have no test on crystals of molecules or on bands as narrow as its electrons' and holes', whose masses depend strongly on the functional, and whose real carriers often hop as small polarons."}}, "run_times": {"this_property": ["r²SCAN+rVV10 single point with band energies, 6 runs (76 atoms, 18 k-points): from 17 s (bands at 2 k-points) to 4.0 min (bands at 320 k-points) on 16 vCPUs (Intel Xeon), summing to 13 min.", "BoltzTraP2, band interpolation and Boltzmann transport (76 atoms, 16 bands, 241 irreducible k-points): 3 s on 4 vCPUs (AMD EPYC).", "Together these used 3.4 vCPU-hours."]}}